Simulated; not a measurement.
{"formula": "SrAg3Al3", "space_group": "P2_1/m", "property": "optical response and colour of a metal", "method": {"name": "r²SCAN", "program": "dft", "known_error": "In our tests on 21 metals, its reflectance near 633 nm missed the measured one by 4 percentage points in the median, but by 19 to 28 in copper, TiN and AuAl₂, and in an earlier test by 38 in VN."}, "notes": ["The spectrum is that of independent particles, without local fields or spin–orbit coupling. The free electrons' damping isn't calculated, but taken as 0.1 eV. The transitions between bands are smeared by 0.1 eV, and their lifetimes, which would smooth peaks and dips, are left out.", "A reflectance is a flat surface's at normal incidence, and the colour is that of its mirror reflection in daylight. They and ε are means over polarisations. The film is free-standing and has that mean ε, and the sunlight is AM1.5G. The sphere is far smaller than the wavelength, and a value for a range is a mean over photon energy.", "r²SCAN puts the filled d bands of Ag too high, so any transitions from them begin too low, in a true metal by some tenths of an eV.", "The lowest plasmon is taken as the first energy at which ε₁ rises through zero with an ε₂ under 2, or under 5 if that zero is sharp. The strongest peak of energy loss can lie far higher. Over 8 eV ε₁ often grazes zero, so the plasmon can be many eV wide, and another zero could have counted. Its energy hasn't been tested against measurement."], "values": {"unscreened_plasma_energy_of_free_electrons_eV": 3.82, "least_unscreened_plasma_energy_over_polarisations_eV": 3.24, "polarisation_of_plasmon_and_onset": "in the direction in which the crystal conducts best", "lowest_plasmon_eV": 10.91, "interband_onset_eV": null, "reflectance_percent": {"450 nm": 65, "550 nm": 64, "633 nm": 65, "650 nm": 65}, "permittivity_at_633_nm": {"ε1": -9.1, "ε2": 21}, "interband_ε2": {"0.5 eV": 89, "0.75 eV": 78, "1 eV": 50, "1.25 eV": 33, "1.5 eV": 28, "2 eV": 20, "3 eV": 12, "5 eV": 3.5}, "plasmonic_quality_−ε1/ε2_at_633_nm": 0.44, "colour_CIELAB": {"L*": 84, "a*": 0, "b*": -1, "C*": 1}, "sunlight_absorbed_by_an_opaque_piece_percent": 32, "daylight_through_a_10_nm_film_percent": 21, "width_of_hyperbolic_range_eV": 0.0, "absorption_of_a_small_sphere_in_water_um2_per_um3": {"400 to 700 nm": 14, "700 to 1350 nm": 4.2}, "mean_interband_ε2_from_800_to_2500_nm": 54}, "structure": {"cell": {"a": 7.147, "b": 4.652, "c": 8.654, "beta": 90.94}, "sites": [["Sr", "2e", 0.0814, 0.25, 0.1683], ["Ag", "2e", 0.2739, 0.25, 0.8179], ["Ag", "2e", 0.6287, 0.25, 0.0021], ["Ag", "2e", 0.9058, 0.25, 0.53], ["Al", "2e", 0.285, 0.25, 0.5051], ["Al", "2e", 0.6027, 0.25, 0.3201], ["Al", "2e", 0.6078, 0.25, 0.6859]], "relaxed_in": "r²SCAN", "starting_structure": "a calculated one from the Alexandria database"}, "ground_state": {"method": "r²SCAN", "program": "dft", "energy_above_hull_meV_per_atom": 108, "magnetic_order": "none"}, "notes_on_the_results": {"notes": ["The free electrons' plasma energy is 3.82 eV (4.3 along b, 3.8 at 33° from c and 3.2 at 32° from a). The plasmon is given for light polarised in the direction in which the crystal conducts best. With the transitions between bands, the lowest plasmon lies at 10.91 eV, where that polarisation's ε₁ rises through zero and ε₂, with the free electrons' part, is 1.0.", "For light polarised in the direction in which the crystal conducts best, the ε₂ of the transitions between bands is already over 1 at 0.3 eV, the lowest energy that is looked at, so no onset is given. A clear window, in which it stays under 1 just above the plasmon, is looked for only where the plasmon lies under 5 eV.", "At 633 nm, by axis, ε is −16 + 20i along b, −15 + 20i along c and 3.8 + 22i along a. Depending on the polarisation, the reflectance runs from 53 to 72%, a contrast of 19 points.", "The absorption of a small sphere of it in water has no strong, clear peak between 0.5 and 5 eV, but rises to 150 μm² per μm³ by 5 eV. The sphere's plasmon needs ε₁ near −3.5 and a small ε₂.", "From 1.38 eV to 2.31 eV, ε₁ is negative for one polarisation and positive for another, and that is the widest of several such stretches. But to count as hyperbolic it has to be larger in size than ε₂ in both, and no such range is 0.05 eV wide. Within that stretch it comes nearest at 1.68 eV, where ε is −17 + 22i along b and 6.4 + 20i along a."]}, "run_times": {"this_property": ["r²SCAN single point with independent-particle optics (14 atoms, 210 k-points, 105-point k-mesh for the optics, 171 bands, k·p interpolation between the k-points): 78 s on 16 vCPUs (Intel Xeon)."]}}